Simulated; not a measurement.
{"formula": "K4MnCl6", "space_group": "Im-3m", "property": "lattice thermal conductivity", "of": {"temperature_K": 300}, "method": {"name": "harmonic phonons by finite displacements in r²SCAN+U+rVV10", "program": "Our DFT code for the forces and phonopy 4.13 for the interpolation, with our own scripts for the force constants and sums", "known_error": "In our tests of r²SCAN, 11 of 136 crystals with a measured structure had an imaginary mode, and in 7 crystals whose lowest mode was at 20i to 73i cm⁻¹, VASP's lay within 9 cm⁻¹ of it."}, "notes": ["Its magnetic state has less symmetry than its space group, as has any distortion that comes with it, which can split modes, and where it makes two kinds of one named point, the softer is listed.", "The remaining notes are on the crystal's structure and ground state.", "A real form can lie above another if it is made at high pressure or temperature. DFT can also misrank two forms, as r²SCAN puts rutile above anatase, and hcp Co above bcc.", "In our tests on five chlorides and bromides, the gap in r²SCAN with a U was up to 1.5 eV too narrow.", "r²SCAN+U+rVV10 can choose the wrong magnetic order, or give one to a crystal that really has none."], "caution": "Some of these results are doubtful; see the notes after them.", "values": {"conductivity_W_per_m_K": null}, "structure": {"cell": {"a": 8.789}, "sites": [["K", "8c", 0.25, 0.25, 0.25], ["Mn", "2a", 0, 0, 0], ["Cl", "12e", 0.2915, 0, 0]], "relaxed_in": "r²SCAN+U+rVV10 (U = 1.7 eV on Mn)", "starting_structure": "a calculated one from the Materials Project"}, "ground_state": {"method": "r²SCAN+U+rVV10", "program": "our DFT code", "energy_above_hull_meV_per_atom": 65, "magnetic_order": "antiferromagnetic"}, "notes_on_the_results": {"notes": ["No conductivity was calculated, since the Boltzmann equation needs every phonon to be real.", "There are imaginary modes at 1 of the 5 wavevectors that were calculated. The lowest calculated mode is 36i cm⁻¹ at H. It has 62% of its kinetic energy on K and 38% on Cl. K moves furthest. So the crystal would distort at 0 K, unless zero-point motion prevents it. Heat can make such a structure stable, which harmonic phonons can't show.", "The remaining notes are on the crystal's structure and ground state.", "The crystal lies 65 meV per atom above another structure of this formula, one built by analogy with a form of K₄MnBr₆, in space group R-3c.", "The spins lie 7.6 Å or more apart and hardly couple, so they would be paramagnetic at all but the lowest temperatures."]}, "run_times": {"this_property": ["Our DFT code, r²SCAN+U+rVV10 single point (22 atoms, 16 k-points, spin-polarised): 32 s on 4 vCPUs (AMD EPYC).", "Our DFT code, r²SCAN+U+rVV10 single point, 53 runs (spin-polarised): from 9 s to 33 s (both of those: 22 atoms, 16 k-points) on 16 vCPUs, summing to 20 min.", "Our DFT code, PBEsol+U single point (22 atoms, 18 k-points, spin-polarised): 17 s on 4 vCPUs (AMD EPYC).", "Our DFT code, PBEsol+U single point (22 atoms, 63 k-points, spin-polarised): 10 s on 16 vCPUs (AMD EPYC).", "Our DFT code, PBEsol+U relaxation (22 atoms, 18 k-points, spin-polarised, 4 steps): 12 s on 16 vCPUs (AMD EPYC).", "Our DFT code, PBEsol+U single point with band energies, 2 runs (22 atoms, 63 k-points, spin-polarised): 19 s (bands at 22 k-points) and 22 s (bands at 41 k-points) on 16 vCPUs (AMD EPYC).", "Our DFT code, PBEsol+U DFPT permittivity and Born charges with their ground state (22 atoms, 18 k-points, further k-points of its own for the field's response, spin-polarised): 26 s on 16 vCPUs (AMD EPYC).", "phonopy, phonon spectrum and thermal properties from given force constants (11 atoms): 3 s on 4 vCPUs (AMD EPYC).", "phonopy, phonon density of states from given force constants (11 atoms): 2 s on 4 vCPUs (AMD EPYC).", "Together these used 5.7 vCPU-hours."]}}